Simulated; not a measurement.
{"formula": "NbRhSi", "space_group": "Pnma", "property": "surface energy and work function", "of": {"face": "(1 0 0)", "terminations": ["half a plane of Nb, with Nb at 0.32 Å beneath it as cut", "half a plane of Nb, with Rh at 0.77 Å beneath it as cut"]}, "method": {"name": "r²SCAN on a slab", "program": "dft", "known_error": "In our r²SCAN tests, work functions were 0.2 eV too low on average and up to 0.7 (37 faces of 16 crystals), and five elements' mean surface energies within 21% of measurement; compounds' are untested."}, "notes": ["The surface stress is rough: in our test on one face of a metal, it went from 0.8 to 1.9 N/m with the mesh and the thickness.", "The cut leaves half of one plane on each side, and a face that ends in a whole plane can have very different values.", "The cut breaks 21.9 Nb–Rh (2.90 to 2.99 Å), 16.4 Nb–Si (2.68 to 2.73 Å), 11.0 Nb–Nb (3.17 to 3.40 Å), 7.3 Rh–Rh (2.79 Å) and 7.3 Rh–Si (2.45 Å) bonds per nm², for the two new faces together.", "The slab's two sides differ, so its energy and stress are their means, and any pair of numbers is in the order of the terminations.", "The slab is bare and stoichiometric. A learned potential (PET-OMat) chose its cut and starting positions, from which r²SCAN relaxed it, with its middle held. A reconstruction may have been missed, and no other thickness was tried."], "values": {"mean_surface_energy_J_per_m2": 2.96, "work_function_eV": [3.65, 3.96], "mean_tensile_surface_stress_averaged_over_directions_N_per_m": 1.4, "outer_atoms_move_out_from_slab_middle_A": [{"Nb": -0.24}, {"Nb": -0.48}]}, "structure": {"cell": {"a": 6.413, "b": 3.747, "c": 7.306}, "sites": [["Nb", "4c", 0.025, 0.25, 0.1736], ["Rh", "4c", 0.1444, 0.25, 0.563], ["Si", "4c", 0.2693, 0.25, 0.8758]], "relaxed_in": "r²SCAN", "starting_structure": "a measured one from the Crystallography Open Database", "slab": {"atoms": 48, "thickness_A": 12.8, "surface_cell": {"a": 7.31, "b": 7.49, "gamma": 90.0}}}, "ground_state": {"method": "r²SCAN", "program": "dft", "energy_above_hull_meV_per_atom": 0, "magnetic_order": "none"}, "notes_on_the_results": {"notes": ["Another cut of this face gives 2.95 J/m², as the mean of its two sides."]}, "run_times": {"this_property": ["The learned potential PET-OMat, first guess at the structure, which DFT may not use (12 atoms): 10 s on 4 vCPUs (AMD EPYC).", "The learned potential PET-OMat, screening and relaxations of candidate slabs, 3 runs (at most 112 atoms): from 37 s (1 face) to 2.5 min (13 faces) on 16 vCPUs (Intel Xeon), summing to 3.9 min.", "r²SCAN relaxation in a fixed cell, 5 runs (cell with vacuum): from 30 s (24 atoms, 60 k-points, 5 steps) to 89 s (48 atoms, 25 k-points, 7 steps) on 16 vCPUs (AMD EPYC), summing to 4.5 min.", "r²SCAN single point, 9 runs: from 13 s (12 atoms, 1,215 k-points) to 2.4 min (48 atoms, 64 k-points, cell with vacuum) on 16 vCPUs (AMD EPYC), summing to 7.1 min.", "Together these used 4.2 vCPU-hours.", "These runs were for 5 cuts of its faces together."]}}